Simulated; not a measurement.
{"formula": "CaMg9Ag3", "space_group": "C2/m", "property": "optical response and colour of a metal", "method": {"name": "r²SCAN", "program": "dft", "known_error": "In our tests on 21 metals, its reflectance near 633 nm missed the measured one by 4 percentage points in the median, but by 19 to 28 in copper, TiN and AuAl₂, and in an earlier test by 38 in VN."}, "notes": ["The spectrum is that of independent particles, without local fields or spin–orbit coupling. The free electrons' damping isn't calculated, but taken as 0.1 eV. The transitions between bands are smeared by 0.1 eV, and their lifetimes, which would smooth peaks and dips, are left out.", "A reflectance is a flat surface's at normal incidence, and the colour is that of its mirror reflection in daylight. They and ε are means over polarisations. The film is free-standing and has that mean ε, and the sunlight is AM1.5G. The sphere is far smaller than the wavelength, and a value for a range is a mean over photon energy.", "r²SCAN puts the filled d bands of Ag too high, so any transitions from them begin too low, in a true metal by some tenths of an eV.", "The lowest plasmon is taken as the first energy at which ε₁ rises through zero with an ε₂ under 2, or under 5 if that zero is sharp. The strongest peak of energy loss can lie far higher. Over 8 eV ε₁ often grazes zero, so the plasmon can be many eV wide, and another zero could have counted. Its energy hasn't been tested against measurement."], "structure": {"cell": {"a": 5.663, "b": 14.184, "c": 7.511, "beta": 110.72}, "sites": [["Ca", "2a", 0, 0, 0], ["Mg", "2c", 0, 0, 0.5], ["Mg", "8j", 0.0973, 0.39, 0.2135], ["Mg", "8j", 0.1677, 0.1773, 0.3402], ["Ag", "2d", 0, 0.5, 0.5], ["Ag", "4e", 0.25, 0.25, 0]], "relaxed_in": "r²SCAN", "starting_structure": "a calculated one from the Alexandria database"}, "values": {"unscreened_plasma_energy_of_free_electrons_eV": 5.14, "least_unscreened_plasma_energy_over_polarisations_eV": 5.02, "polarisation_of_plasmon_and_onset": "none, as they are those of the mean ε", "lowest_plasmon_eV": 9.52, "interband_onset_eV": null, "reflectance_percent": {"450 nm": 73, "550 nm": 76, "633 nm": 78, "650 nm": 79}, "permittivity_at_633_nm": {"ε1": -17, "ε2": 12}, "interband_ε2": {"0.5 eV": 148, "0.75 eV": 66, "1 eV": 36, "1.25 eV": 22, "1.5 eV": 16, "2 eV": 11, "3 eV": 5.8, "5 eV": 1.8}, "plasmonic_quality_−ε1/ε2_at_633_nm": 1.5, "colour_CIELAB": {"L*": 90, "a*": 1, "b*": 2, "C*": 2}, "sunlight_absorbed_by_an_opaque_piece_percent": 19, "daylight_through_a_10_nm_film_percent": 30, "width_of_hyperbolic_range_eV": 0.0, "absorption_of_a_small_sphere_in_water_um2_per_um3": {"400 to 700 nm": 16, "700 to 1350 nm": 2.3}, "mean_interband_ε2_from_800_to_2500_nm": 47}, "ground_state": {"method": "r²SCAN", "program": "dft", "energy_above_hull_meV_per_atom": 16, "magnetic_order": "none"}, "notes_on_the_results": {"notes": ["The free electrons' plasma energy is 5.14 eV (5.3 nearly perpendicular to the bc plane, 5.1 along b and 5.0 at 9° from c). With the transitions between bands, the lowest plasmon lies at 9.52 eV, where the mean ε₁ rises through zero and ε₂, with the free electrons' part, is 0.57.", "The mean ε₂ of the transitions between bands is already over 1 at 0.3 eV, the lowest energy that is looked at, so no onset is given. A clear window, in which it stays under 1 just above the plasmon, is looked for only where the plasmon lies under 5 eV.", "At 633 nm, depending on the polarisation, the reflectance runs from 76 to 81%, a contrast of 6 points by the unrounded values.", "Between 0.5 and 5 eV, a small sphere of it in water absorbs with its most prominent peak at 4.86 eV, where its cross-section for each volume is 271 μm² per μm³ and ε is −3.2 + 1.7i for the polarisation that absorbs most. The sphere's plasmon needs ε₁ near −3.5 and a small ε₂."]}, "run_times": {"this_property": ["r²SCAN single point with independent-particle optics (13 atoms, 240 k-points, 167 bands, k·p interpolation between the k-points): 69 s on 16 vCPUs (AMD EPYC)."]}}